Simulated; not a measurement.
{"formula": "C3H8N2O6Zn", "space_group": "P2_12_12_1", "property": "band gap", "method": {"name": "HSE06, without phonons or spin–orbit coupling, but for the values that name the coupling", "program": "dft"}, "notes": ["HSE06's band edges were sought on its k-mesh, at points where the ground state's bands lie at or near their edges, and where its own levels pointed to a narrower gap. So a place that symmetry doesn't fix is usually taken from those bands, and is only rough.", "Coordinates of k are in the reciprocal axes of the conventional cell."], "values": {"band_gap_eV": 6.32, "gap_type": "indirect", "valence_top_at": "near k = (0, 0.21, 0)", "conduction_bottom_at": "zone-boundary point k = (0.5, 0, 0)", "least_direct_gap_eV": 6.36, "least_direct_gap_at": "near k = (0.35, 0, 0)", "band_gap_with_spin_orbit_eV": 6.31}, "structure": {"cell": {"a": 7.208, "b": 7.928, "c": 13.786}, "sites": [["N", "4a", 0.1865, 0.213, 0.0396], ["N", "4a", 0.2323, 0.6845, 0.4639], ["H", "4a", 0.0031, 0.3273, 0.4908], ["H", "4a", 0.0086, 0.9885, 0.7179], ["H", "4a", 0.0238, 0.9233, 0.3062], ["H", "4a", 0.0877, 0.6894, 0.4612], ["H", "4a", 0.2324, 0.2651, 0.1028], ["H", "4a", 0.212, 0.2795, 0.8976], ["H", "4a", 0.2447, 0.0956, 0.0365], ["H", "4a", 0.225, 0.4377, 0.9796], ["Zn", "4a", 0.2394, 0.2828, 0.6642], ["C", "4a", 0.0001, 0.9807, 0.2341], ["C", "4a", 0.0097, 0.0581, 0.7869], ["C", "4a", 0.0102, 0.6916, 0.9942], ["O", "4a", 0.0733, 0.4959, 0.6415], ["O", "4a", 0.0824, 0.1282, 0.5736], ["O", "4a", 0.0854, 0.9217, 0.1627], ["O", "4a", 0.0945, 0.1973, 0.7889], ["O", "4a", 0.1109, 0.6022, 0.2719], ["O", "4a", 0.1194, 0.6071, 0.0468]], "relaxed_in": "r²SCAN+rVV10", "starting_structure": "a measured one from the Crystallography Open Database"}, "ground_state": {"method": "r²SCAN+rVV10", "program": "dft", "energy_above_hull_meV_per_atom": 173, "band_gap_eV": 4.76, "magnetic_order": "none"}, "notes_on_the_results": {"notes": ["The gap with spin–orbit coupling is HSE06's, less the 0.01 eV that the coupling takes from the gap in r²SCAN on this structure."], "on_the_method": {"known_error": "In our tests on 19 crystals other than halides to which it gave over 6 eV, HSE06 missed the measured gap, mostly an edge of absorption, by 0.65 eV on average, and was usually too narrow."}}, "run_times": {"this_property": ["HSE06 single point with band energies (80 atoms, 8 k-points, bands at 7 k-points): 56 s on 32 vCPUs (AMD EPYC).", "r²SCAN single point, 2 runs (80 atoms): 14 s (18 k-points) and 21 s (48 k-points) on 16 vCPUs (AMD EPYC).", "r²SCAN single point with band energies, 2 runs (80 atoms, 18 k-points): 26 s (bands at 26 k-points) and 46 s (bands at 37 k-points) on 16 vCPUs.", "r²SCAN+SOC single point with band energies (80 atoms, 18 k-points, with a search for the band edges over many further k-points): 5.7 min on 16 vCPUs (AMD EPYC).", "Together these used 2.5 vCPU-hours.", "Of these, the runs added for a study of the band edges with spin–orbit coupling (methods run: r²SCAN, r²SCAN+SOC) used 2.0 vCPU-hours.", "A calculation may also rest on runs that weren't added for it."]}}